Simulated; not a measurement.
{"formula": "CsAgCl2", "space_group": "Cmcm", "property": "point defect", "of": {"defect": "F on Cl's site", "site": ["Cl", "4c", 0, 0.724, 0.25]}, "method": {"name": "HSE06 supercell at one k-point, with the atoms held where r²SCAN+rVV10 left them after a search in PBEsol, and corrected for its size", "program": "VASP 6.6.1, with our DFT code for the band gap and the permittivities, and pydefect 0.10.1 for the correction", "known_error": "This sort of defect wasn't checked systematically, but donors' levels deeper than 0.1 eV were 0.3 eV from measured ones on average, and anion vacancies' 0.5 eV; it binds localised holes less deeply than our study in r²SCAN, by up to 2 eV in the widest gaps."}, "notes": ["Charges from +2 to −2 were calculated, in a supercell of 48 atoms whose images lie 11.2 Å apart. There, at one mean-value k-point, away from Γ, VASP relaxed 20 defect structures with PBEsol, and then, with r²SCAN+rVV10, the best at each charge that the defect held. A relaxation stops, often at its first step in the second functional, once it is predicted to gain under 4 meV more in the first or 8 meV in the second, and that gain is counted. One that runs out of steps may have up to 50 meV left. The size correction (after Kumagai and Oba) uses a static permittivity of 6.0 to 9.3 by axis. Of two sites it is on the one that is lowest at a charge of 0, by 0.12 eV in PBEsol. Its other charges were started only there, and on another site its levels may differ.", "An electron that might trap itself beside it wasn't sought.", "The remaining notes are on the crystal's structure and ground state.", "r²SCAN+rVV10 puts Cu's and Ag's filled d levels too high, so such a compound's gap is typically 1 to 2 eV too narrow, and can close."], "caution": "Some of these results are doubtful; see the notes after them.", "structure": {"cell": {"a": 4.348, "b": 19.109, "c": 5.576}, "sites": [["Cs", "4c", 0, 0.0838, 0.25], ["Ag", "4c", 0, 0.3007, 0.25], ["Cl", "4c", 0, 0.4325, 0.25], ["Cl", "4c", 0, 0.724, 0.25]], "relaxed_in": "r²SCAN+rVV10", "starting_structure": "a measured one from the Crystallography Open Database"}, "values": {"stable_charges": null, "transition_levels": null}, "ground_state": {"method": "r²SCAN+rVV10", "program": "our DFT code", "energy_above_hull_meV_per_atom": 0, "magnetic_order": "none"}, "notes_on_the_results": {"notes": ["VASP then ran HSE06 on four of the defect's structures and on the perfect cell, with the atoms held. Those are the states that were stable in r²SCAN or might become so, and the hybrid hasn't tested any other charge. The valence-band top is the perfect cell's highest level, moved by r²SCAN's step from its k-point to the true top, and the gap of 3.8 eV is HSE06's by our DFT code.", "Its levels in HSE06 aren't settled, since the study in r²SCAN, with self-interaction taken out, traps a hole on it, and the hybrid binds it less than that study does, and by under 0.6 eV if at all, on a structure from that study.", "Counting from the valence-band top, the study from r²SCAN+rVV10's energies, in the same gap, has (+1/0) at 0.69 eV; (0/−2) at 3.01 eV. That study's energy at a charge of +1 isn't plain r²SCAN's, whose self-interaction tends to spread a carrier. The trapped hole's energy is taken from its orbital, as calculated in the same structure without that carrier.", "These further numbers aren't settled. By HSE06's own states, at +1, 0, −1 and −2, (+1/0) lies 0.01 eV inside the valence band, and (0/−2) lies 0.60 eV below the conduction-band bottom."]}, "run_times": {"this_property": ["Our DFT code, r²SCAN single point, 2 runs (8 atoms): 7 s (40 k-points) and 11 s (160 k-points) on 4 vCPUs (AMD EPYC).", "Our DFT code, r²SCAN single point with band energies, 4 runs (8 atoms, 40 k-points): from 6 s (bands at 10 k-points) to 14 s (bands at 76 k-points) on 4 vCPUs (AMD EPYC), summing to 37 s.", "Our DFT code, HSE06 single point with band energies (8 atoms, 48 k-points, bands at 1 k-point): 39 s on 16 vCPUs (Intel Xeon).", "Our DFT code, r²SCAN single point with band energies (8 atoms, 100 k-points, bands at 4 k-points): 12 s on 4 vCPUs (Intel Xeon).", "Our DFT code, r²SCAN DFPT Γ-point phonons, permittivity and Born charges with their ground state (8 atoms, 40 k-points, further k-points of its own for the field's response): 38 s on 16 vCPUs (Intel Xeon).", "pydefect, finite-size charge corrections, 25 runs: 2 to 5 s each on 4 vCPUs, summing to 70 s.", "Its runs, timed or not, include those on the perfect crystal, and the semilocal search for the defect's structures."]}}